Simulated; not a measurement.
{"formula": "Ba2SrCaTe4", "space_group": "P2/m", "property": "phonon spectrum", "method": {"name": "harmonic phonons by finite displacements in r²SCAN+rVV10", "program": "The DFT code for the forces and phonopy 4.13 for the interpolation, with our own scripts for the force constants and sums", "known_error": "In our tests of r²SCAN on insulators without moments, the highest optical frequency at Γ, without any longitudinal shift, was typically 1.3% from the measured one (91 crystals) and the entropy at 298 K 1.2% (62), with nine in ten within about 6 and 4%, but one soft polar mode was 30% too low."}, "notes": ["The force constants are from frozen waves at 8 distinct wavevectors, on a superlattice that is at least 9 Å across.", "The LO–TO splitting is from Born charges and ε∞ found by perturbation theory with r²SCAN.", "The optical frequencies at Γ are without the shift of the longitudinal modes.", "On a superlattice under 10 Å across the displacements may be off by 5% or more, since it has few of the long waves on which they rest.", "The sums over the modes are given whether or not the crystal survives to each temperature, and leave out anharmonicity and thermal expansion.", "An instability between the calculated wavevectors could be missed, as could a weak one to a uniform strain.", "The Debye temperature is that of a Debye spectrum with the same mean frequency, and can lie far from the usual one, which rests on the sound waves.", "The dispersion's lines are in the reciprocal axes of the conventional cell, and run from Γ up to the wave that doubles the primitive cell. A point with * is interpolated, which is least sure for the lowest branches, and can make a real mode imaginary. At ζ = 0 the longitudinal modes have their shift for that direction. On a superlattice under 10 Å across, a low mode with * can be off by half or more, as one was in our test of HfVGe.", "Wavevectors q are in the reciprocal axes of the conventional cell.", "The values leave out spin–orbit coupling.", "The remaining notes are on the crystal's structure and ground state.", "The gap in r²SCAN+rVV10 is typically 20 to 30% too narrow, by our tests.", "With spin–orbit coupling a gap in r²SCAN+rVV10 is usually too narrow, so it needn't be nearer the real one than the gap without."], "values": {"has_imaginary_modes": false, "highest_frequency_cm-1": 185, "optical_frequencies_at_gamma_cm-1": [46, 47, 70, 78, 79, 84, 84, 88, 90, 92, 92, 103, 108, 110, 115, 122, 125, 127, 132, 157, 169], "highest_longitudinal_frequency_at_gamma_cm-1": 185, "frequencies_at_zone_boundary_cm-1": {"q = (1/2, 0, 1/2)": [34, 34, 36, 36, 51, 54, 78, 83, 85, 88, 90, 93, 95, 98, 108, 110, 114, 118, 122, 129, 132, 132, 155, 162], "q = (0, 0, 1/2)": [45, 46, 53, 53, 56, 63, 66, 68, 72, 74, 82, 88, 93, 96, 106, 109, 117, 120, 123, 127, 132, 142, 154, 184], "q = (1/2, 0, 0)": [45, 47, 50, 50, 63, 64, 64, 67, 74, 77, 81, 82, 93, 97, 106, 112, 113, 119, 120, 128, 132, 153, 153, 181], "q = (1/2, 1/2, 1/2)": [46, 46, 47, 48, 69, 71, 78, 79, 87, 88, 91, 91, 92, 92, 102, 110, 113, 117, 124, 127, 127, 134, 157, 164], "q = (0, 1/2, 0)": [50, 53, 60, 60, 61, 66, 78, 86, 88, 90, 95, 96, 98, 99, 101, 102, 112, 120, 125, 128, 131, 134, 143, 158], "q = (1/2, 1/2, 0)": [52, 56, 64, 66, 67, 69, 73, 75, 80, 82, 88, 91, 95, 101, 105, 111, 119, 120, 122, 124, 124, 133, 152, 157], "q = (0, 1/2, 1/2)": [52, 58, 61, 65, 66, 70, 75, 78, 81, 84, 86, 88, 96, 103, 106, 110, 113, 115, 122, 130, 131, 133, 149, 155]}, "dispersion_cm-1": {"(ζ, 0, 0)": {"ζ = 0": [0, 0, 0, 46, 47, 70, 78, 79, 84, 88, 88, 90, 92, 92, 103, 110, 111, 115, 122, 127, 132, 149, 161, 182], "ζ = 1/8*": [13, 13, 18, 48, 49, 70, 76, 78, 82, 86, 87, 88, 95, 96, 101, 108, 112, 117, 122, 127, 132, 149, 160, 182], "ζ = 1/4*": [25, 26, 35, 50, 55, 68, 70, 75, 77, 83, 86, 90, 93, 97, 101, 107, 114, 118, 121, 127, 132, 151, 158, 181], "ζ = 3/8*": [37, 38, 51, 52, 57, 64, 66, 68, 78, 81, 83, 84, 92, 97, 105, 110, 114, 119, 120, 128, 132, 153, 154, 181], "ζ = 1/2": [45, 47, 50, 50, 63, 64, 64, 67, 74, 77, 81, 82, 93, 97, 106, 112, 113, 119, 120, 128, 132, 153, 153, 181]}, "(0, ζ, 0)": {"ζ = 0": [0, 0, 0, 46, 47, 70, 78, 79, 84, 88, 88, 90, 92, 92, 103, 108, 110, 115, 125, 126, 127, 157, 169, 173], "ζ = 1/8*": [16, 23, 32, 50, 56, 68, 76, 76, 81, 82, 90, 90, 95, 98, 103, 108, 111, 114, 124, 126, 127, 154, 164, 172], "ζ = 1/4*": [30, 45, 59, 59, 65, 68, 72, 73, 76, 82, 90, 94, 97, 100, 105, 105, 110, 116, 125, 126, 130, 149, 153, 167], "ζ = 3/8*": [42, 58, 59, 64, 64, 66, 70, 80, 84, 87, 95, 97, 97, 99, 102, 103, 108, 120, 125, 127, 131, 139, 145, 161], "ζ = 1/2": [50, 53, 60, 60, 61, 66, 78, 86, 88, 90, 95, 96, 98, 99, 101, 102, 112, 120, 125, 128, 131, 134, 143, 158]}, "(0, 0, ζ)": {"ζ = 0": [0, 0, 0, 46, 47, 70, 78, 79, 84, 84, 88, 91, 92, 92, 103, 110, 114, 122, 124, 126, 132, 138, 160, 185], "ζ = 1/8*": [13, 13, 18, 48, 49, 70, 75, 77, 82, 84, 87, 91, 94, 96, 101, 109, 114, 122, 125, 126, 132, 139, 159, 185], "ζ = 1/4*": [25, 26, 35, 50, 55, 68, 69, 73, 76, 84, 89, 90, 94, 96, 101, 108, 115, 121, 125, 126, 132, 140, 157, 185], "ζ = 3/8*": [37, 37, 52, 53, 60, 61, 62, 70, 73, 83, 84, 88, 92, 97, 104, 109, 117, 120, 124, 127, 132, 142, 155, 184], "ζ = 1/2": [45, 46, 53, 53, 56, 63, 66, 68, 72, 74, 82, 88, 93, 96, 106, 109, 117, 120, 123, 127, 132, 142, 154, 184]}}, "density_of_states": {"bin_width_cm-1": 10, "percent_of_modes": [0, 0, 1, 2, 5, 9, 9, 8, 10, 12, 9, 8, 11, 3, 3, 5, 2, 1, 0]}, "mean_frequency_cm-1": 95, "mean_frequency_by_element_cm-1": {"Ba": 84, "Sr": 108, "Ca": 140, "Te": 87}, "debye_temperature_of_the_mean_frequency_K": 183, "widest_gap_cm-1": 0, "zero_point_energy_meV_per_atom": 17.7, "vibrational_free_energy_meV_per_atom": {"50 K": 16, "100 K": 9, "200 K": -22, "298 K": -65, "600 K": -239, "1000 K": -532}, "vibrational_entropy_J_per_K_mol_atoms": {"50 K": 8.4, "100 K": 20.9, "200 K": 36.7, "298 K": 46.3, "600 K": 63.6, "1000 K": 76.3}, "isochoric_heat_capacity_J_per_K_mol_atoms": {"50 K": 14.0, "100 K": 21.1, "200 K": 23.9, "298 K": 24.5, "600 K": 24.8, "1000 K": 24.9}, "isochoric_specific_heat_at_298_K_J_per_g_K": 0.214, "mean_on_site_force_constant_N_per_m": {"Ba": 64, "Sr": 65, "Ca": 48, "Te": 62}, "rms_displacement_along_one_axis_at_298_K_Å": {"Ba": 0.11, "Sr": 0.109, "Ca": 0.119, "Te": 0.109}, "rms_displacement_along_one_axis_at_0_K_Å": {"Ba": 0.041, "Sr": 0.045, "Ca": 0.057, "Te": 0.042}, "rms_displacement_by_axis_at_298_K_Å": {"Ba": {"a": 0.11, "b": 0.108, "c": 0.113}, "Sr": {"a": 0.112, "b": 0.108, "c": 0.108}, "Ca": {"a": 0.12, "b": 0.12, "c": 0.117}, "Te": {"a": 0.109, "b": 0.108, "c": 0.109}}}, "structure": {"cell": {"a": 8.278, "b": 4.78, "c": 8.295, "beta": 109.43}, "sites": [["Ba", "1a", 0, 0, 0], ["Ba", "1e", 0.5, 0.5, 0], ["Sr", "1f", 0, 0.5, 0.5], ["Ca", "1g", 0.5, 0, 0.5], ["Te", "2m", 0.2498, 0, 0.7326], ["Te", "2n", 0.2625, 0.5, 0.2711]], "relaxed_in": "r²SCAN+rVV10", "starting_structure": "a calculated one from the Alexandria database"}, "ground_state": {"method": "r²SCAN+rVV10", "program": "dft", "energy_above_hull_meV_per_atom": 21, "magnetic_order": "none"}, "notes_on_the_results": {"notes": ["The zone's boundary is listed only where a wave doubles the cell. The softest mode there has 52% of its kinetic energy on Te, 31% on Ba and 18% on Sr.", "The spectrum has no gap wider than 6 cm⁻¹."]}, "run_times": {"this_property": ["r²SCAN+rVV10 single point (8 atoms, 96 k-points): 25 s on 4 vCPUs (AMD EPYC).", "r²SCAN+rVV10 single point, 77 runs: from 10 s (8 atoms, 96 k-points) to 28 s (16 atoms, 48 k-points) on 16 vCPUs, summing to 25 min.", "r²SCAN DFPT permittivity and Born charges with their ground state (8 atoms, 54 k-points, further k-points of its own for the field's response): 34 s on 16 vCPUs (AMD EPYC).", "phonopy, phonon spectrum and thermal properties from given force constants (8 atoms): 2 s on 4 vCPUs (AMD EPYC).", "phonopy, phonon density of states from given force constants (8 atoms): 2 s on 4 vCPUs (AMD EPYC).", "phonopy, phonon dispersion from given force constants (8 atoms): 2 s on 4 vCPUs (AMD EPYC).", "Together these used 6.8 vCPU-hours."]}}